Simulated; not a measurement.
{"series": "Core levels after adsorption of HfCp(NMe2)3 on hydroxylated HfO₂", "what_changes": "its form and face", "about": "These values are gathered from the members' own records, and the series may have further members that aren't given here. A pair of members is compared in the methods that have both. The methods disagree on it if two put it in opposite orders, each by more than any stated margin, and it's otherwise too close to tell if one is within that margin. Signs are counted likewise. A percentage is null where the mean size is within the margin. Agreement between methods doesn't show that they're right.", "quantities": [{"quantity": "Hf 4f7/2 binding energy from the clean face's vacuum level, in eV", "methods_and_checks": ["Plane-wave PAW DFT in VASP 6.6.1, as the difference of total energies with and without a core hole, corrected on a surface for the hole's periodic images. Each functional takes the same structure, which r²SCAN+rVV10 in our DFT code relaxed, mostly from a learned potential's proposal. Each element's binding energies are tied to one measured line, so the functionals' agreement on their size shows little, and it's their changes between members that test them. The runs have a frozen core, and on our test molecules r²SCAN's 2p shifts of Al, Si, P and S were on average 6 to 7% larger than all-electron PySCF's, by up to 0.6 eV, and some metals' were off by as large a share or more. A small shift whose initial- and final-state parts nearly cancel can be off by a larger one. A member with unlike atoms of an element gives the sort that its note names. Unless the quantity names an element, that atom can be of another element from one member to the next, as the one that binds comes first. Outside metals each face has its own zero, its vacuum level, so a change of binding energy between faces includes that of their potentials, and spectra wouldn't show it as it stands. Members can differ in their site and coverage, and their own records have the known errors."], "members": [{"member": "hydroxylated monoclinic HfO₂(-111), with 2.3 terminal OH and 2.3 bridging OH per nm²", "note": "4f7/2 of Hf in HfCp(NMe2)3, bonded to 3 N and 5 C; its own record has a doubt; its sort is unchecked against measurements", "r²SCAN": 21.22, "HSE06": 21.19, "PBEsol": 20.9}, {"member": "hydroxylated monoclinic HfO₂(001), with 7.6 bridging OH per nm²", "note": "4f7/2 of Hf in HfCp(NMe2)3, bonded to 3 N and 2 C, and to 2 O of the surface; its own record has a doubt; its sort is unchecked against measurements", "r²SCAN": 20.7, "HSE06": 20.71, "PBEsol": 20.36}, {"member": "amorphous HfO₂ with 6.7 OH per nm²", "note": "4f7/2 of Hf in HfCp(NMe2)3, bonded to 3 N and 5 C, and to O of the surface; its sort is unchecked against measurements", "r²SCAN": 20.61, "HSE06": 20.62, "PBEsol": 20.25}], "agreement": {"margin": 0.1, "all methods": {"on_each_member's_sign": {"agree": 3, "disagree": 0}, "on_each_pair's_order": {"agree": 2, "disagree": 0, "too_close_to_tell": 1}}, "HSE06 against r²SCAN": {"on_each_member's_sign": {"agree": 3, "disagree": 0}, "on_each_pair's_order": {"agree": 2, "disagree": 0, "too_close_to_tell": 1}, "mean_difference": -0.00333, "mean_absolute_difference_as_percent_of_the_mean_size": 0.1, "mean_absolute_difference_in_changes_between_members_as_percent_of_their_mean_size": 6.6}, "PBEsol against r²SCAN": {"on_each_member's_sign": {"agree": 3, "disagree": 0}, "on_each_pair's_order": {"agree": 2, "disagree": 0, "too_close_to_tell": 1}, "mean_difference": -0.34, "mean_absolute_difference_as_percent_of_the_mean_size": 1.6, "mean_absolute_difference_in_changes_between_members_as_percent_of_their_mean_size": 6.6}}}, {"quantity": "shift from free HfCp(NMe2)3's Hf bonded to 3 N and 5 C, in eV", "methods_and_checks": ["Plane-wave PAW DFT in VASP 6.6.1, as the difference of total energies with and without a core hole, corrected on a surface for the hole's periodic images. Each functional takes the same structure, which r²SCAN+rVV10 in our DFT code relaxed, mostly from a learned potential's proposal. Each element's binding energies are tied to one measured line, so the functionals' agreement on their size shows little, and it's their changes between members that test them. The runs have a frozen core, and on our test molecules r²SCAN's 2p shifts of Al, Si, P and S were on average 6 to 7% larger than all-electron PySCF's, by up to 0.6 eV, and some metals' were off by as large a share or more. A small shift whose initial- and final-state parts nearly cancel can be off by a larger one. A member with unlike atoms of an element gives the sort that its note names. Unless the quantity names an element, that atom can be of another element from one member to the next, as the one that binds comes first. Outside metals each face has its own zero, its vacuum level, so a change of binding energy between faces includes that of their potentials, and spectra wouldn't show it as it stands. Members can differ in their site and coverage, and their own records have the known errors."], "members": [{"member": "hydroxylated monoclinic HfO₂(-111), with 2.3 terminal OH and 2.3 bridging OH per nm²", "note": "4f7/2 of Hf in HfCp(NMe2)3, bonded to 3 N and 5 C; counted from free HfCp(NMe2)3's Hf bonded to 3 N and 5 C; its own record has a doubt; its sort is unchecked against measurements", "r²SCAN": 0.78, "HSE06": 0.8, "PBEsol": 0.73}, {"member": "hydroxylated monoclinic HfO₂(001), with 7.6 bridging OH per nm²", "note": "4f7/2 of Hf in HfCp(NMe2)3, bonded to 3 N and 2 C, and to 2 O of the surface; counted from free HfCp(NMe2)3's Hf bonded to 3 N and 5 C; its own record has a doubt; its sort is unchecked against measurements", "r²SCAN": 0.25, "HSE06": 0.33, "PBEsol": 0.19}, {"member": "amorphous HfO₂ with 6.7 OH per nm²", "note": "4f7/2 of Hf in HfCp(NMe2)3, bonded to 3 N and 5 C, and to O of the surface; counted from free HfCp(NMe2)3's Hf bonded to 3 N and 5 C; its sort is unchecked against measurements", "r²SCAN": 0.17, "HSE06": 0.23, "PBEsol": 0.08}], "agreement": {"margin": 0.1, "all methods": {"on_each_member's_sign": {"agree": 2, "disagree": 0, "too_close_to_tell": 1}, "on_each_pair's_order": {"agree": 2, "disagree": 0, "too_close_to_tell": 1}}, "HSE06 against r²SCAN": {"on_each_member's_sign": {"agree": 3, "disagree": 0}, "on_each_pair's_order": {"agree": 2, "disagree": 0, "too_close_to_tell": 1}, "mean_difference": 0.0533, "mean_absolute_difference_as_percent_of_the_mean_size": 13.3, "mean_absolute_difference_in_changes_between_members_as_percent_of_their_mean_size": 9.8}, "PBEsol against r²SCAN": {"on_each_member's_sign": {"agree": 2, "disagree": 0, "too_close_to_tell": 1}, "on_each_pair's_order": {"agree": 2, "disagree": 0, "too_close_to_tell": 1}, "mean_difference": -0.0667, "mean_absolute_difference_as_percent_of_the_mean_size": 16.7, "mean_absolute_difference_in_changes_between_members_as_percent_of_their_mean_size": 6.6}}}, {"quantity": "N 1s binding energy from the clean face's vacuum level, in eV", "methods_and_checks": ["Plane-wave PAW DFT in VASP 6.6.1, as the difference of total energies with and without a core hole, corrected on a surface for the hole's periodic images. Each functional takes the same structure, which r²SCAN+rVV10 in our DFT code relaxed, mostly from a learned potential's proposal. Each element's binding energies are tied to one measured line, so the functionals' agreement on their size shows little, and it's their changes between members that test them. The runs have a frozen core, and on our test molecules r²SCAN's 2p shifts of Al, Si, P and S were on average 6 to 7% larger than all-electron PySCF's, by up to 0.6 eV, and some metals' were off by as large a share or more. A small shift whose initial- and final-state parts nearly cancel can be off by a larger one. A member with unlike atoms of an element gives the sort that its note names. Unless the quantity names an element, that atom can be of another element from one member to the next, as the one that binds comes first. Outside metals each face has its own zero, its vacuum level, so a change of binding energy between faces includes that of their potentials, and spectra wouldn't show it as it stands. Members can differ in their site and coverage, and their own records have the known errors."], "members": [{"member": "hydroxylated monoclinic HfO₂(-111), with 2.3 terminal OH and 2.3 bridging OH per nm²", "note": "1s of N in HfCp(NMe2)3, bonded to 2 C and Hf, and to Hf of the surface; its own record has a doubt; its sort is unchecked against measurements", "r²SCAN": 403.55, "HSE06": 403.62, "PBEsol": 403.66}, {"member": "hydroxylated monoclinic HfO₂(001), with 7.6 bridging OH per nm²", "note": "1s of N in HfCp(NMe2)3, bonded to 2 C and Hf, and to Hf of the surface; its own record has a doubt; its sort is unchecked against measurements", "r²SCAN": 402.57, "HSE06": 402.67, "PBEsol": 402.73}, {"member": "amorphous HfO₂ with 6.7 OH per nm²", "note": "1s of N in HfCp(NMe2)3, bonded to 2 C and Hf, and to Hf of the surface; its sort is unchecked against measurements", "r²SCAN": 402.74, "HSE06": 402.86, "PBEsol": 402.86}], "agreement": {"margin": 0.1, "all methods": {"on_each_member's_sign": {"agree": 3, "disagree": 0}, "on_each_pair's_order": {"agree": 3, "disagree": 0}}, "HSE06 against r²SCAN": {"on_each_member's_sign": {"agree": 3, "disagree": 0}, "on_each_pair's_order": {"agree": 3, "disagree": 0}, "mean_difference": 0.0967, "mean_absolute_difference_as_percent_of_the_mean_size": 0.0, "mean_absolute_difference_in_changes_between_members_as_percent_of_their_mean_size": 5.1}, "PBEsol against r²SCAN": {"on_each_member's_sign": {"agree": 3, "disagree": 0}, "on_each_pair's_order": {"agree": 3, "disagree": 0}, "mean_absolute_difference_as_percent_of_the_mean_size": 0.0, "mean_absolute_difference_in_changes_between_members_as_percent_of_their_mean_size": 5.1}}}, {"quantity": "shift from free HfCp(NMe2)3's N bonded to 2 C and Hf, in eV", "methods_and_checks": ["Plane-wave PAW DFT in VASP 6.6.1, as the difference of total energies with and without a core hole, corrected on a surface for the hole's periodic images. Each functional takes the same structure, which r²SCAN+rVV10 in our DFT code relaxed, mostly from a learned potential's proposal. Each element's binding energies are tied to one measured line, so the functionals' agreement on their size shows little, and it's their changes between members that test them. The runs have a frozen core, and on our test molecules r²SCAN's 2p shifts of Al, Si, P and S were on average 6 to 7% larger than all-electron PySCF's, by up to 0.6 eV, and some metals' were off by as large a share or more. A small shift whose initial- and final-state parts nearly cancel can be off by a larger one. A member with unlike atoms of an element gives the sort that its note names. Unless the quantity names an element, that atom can be of another element from one member to the next, as the one that binds comes first. Outside metals each face has its own zero, its vacuum level, so a change of binding energy between faces includes that of their potentials, and spectra wouldn't show it as it stands. Members can differ in their site and coverage, and their own records have the known errors."], "members": [{"member": "hydroxylated monoclinic HfO₂(-111), with 2.3 terminal OH and 2.3 bridging OH per nm²", "note": "1s of N in HfCp(NMe2)3, bonded to 2 C and Hf, and to Hf of the surface; counted from free HfCp(NMe2)3's N bonded to 2 C and Hf (the mean of 3 such atoms, at 402.88 eV in r²SCAN, which lie from 402.71 to 402.98); its own record has a doubt; its sort is unchecked against measurements", "r²SCAN": 0.67, "HSE06": 0.75, "PBEsol": 0.59}, {"member": "hydroxylated monoclinic HfO₂(001), with 7.6 bridging OH per nm²", "note": "1s of N in HfCp(NMe2)3, bonded to 2 C and Hf, and to Hf of the surface; counted from free HfCp(NMe2)3's N bonded to 2 C and Hf (the mean of 3 such atoms, at 402.88 eV in r²SCAN, which lie from 402.71 to 402.98); its own record has a doubt; its sort is unchecked against measurements", "HSE06": -0.2, "PBEsol": -0.35}, {"member": "amorphous HfO₂ with 6.7 OH per nm²", "note": "1s of N in HfCp(NMe2)3, bonded to 2 C and Hf, and to Hf of the surface; counted from free HfCp(NMe2)3's N bonded to 2 C and Hf (the mean of 3 such atoms, at 402.88 eV in r²SCAN, which lie from 402.71 to 402.98); its sort is unchecked against measurements", "HSE06": -0.01, "PBEsol": -0.21}]}, {"quantity": "C 1s binding energy from the clean face's vacuum level, in eV", "methods_and_checks": ["Plane-wave PAW DFT in VASP 6.6.1, as the difference of total energies with and without a core hole, corrected on a surface for the hole's periodic images. Each functional takes the same structure, which r²SCAN+rVV10 in our DFT code relaxed, mostly from a learned potential's proposal. Each element's binding energies are tied to one measured line, so the functionals' agreement on their size shows little, and it's their changes between members that test them. The runs have a frozen core, and on our test molecules r²SCAN's 2p shifts of Al, Si, P and S were on average 6 to 7% larger than all-electron PySCF's, by up to 0.6 eV, and some metals' were off by as large a share or more. A small shift whose initial- and final-state parts nearly cancel can be off by a larger one. A member with unlike atoms of an element gives the sort that its note names. Unless the quantity names an element, that atom can be of another element from one member to the next, as the one that binds comes first. Outside metals each face has its own zero, its vacuum level, so a change of binding energy between faces includes that of their potentials, and spectra wouldn't show it as it stands. Members can differ in their site and coverage, and their own records have the known errors."], "members": [{"member": "hydroxylated monoclinic HfO₂(-111), with 2.3 terminal OH and 2.3 bridging OH per nm²", "note": "1s of C in HfCp(NMe2)3, bonded to 3 H and N; its own record has a doubt; its sort is unchecked against measurements", "r²SCAN": 290.53, "HSE06": 290.57, "PBEsol": 290.44}, {"member": "hydroxylated monoclinic HfO₂(001), with 7.6 bridging OH per nm²", "note": "1s of C in HfCp(NMe2)3, bonded to H, 2 C and Hf, and to Hf of the surface; its own record has a doubt; its sort is unchecked against measurements", "r²SCAN": 288.67, "HSE06": 288.75, "PBEsol": 288.75}, {"member": "amorphous HfO₂ with 6.7 OH per nm²", "note": "1s of C in HfCp(NMe2)3, bonded to 3 H and N; its sort is unchecked against measurements", "r²SCAN": 290.18, "HSE06": 290.24, "PBEsol": 290.14}]}, {"quantity": "shift from free HfCp(NMe2)3's C bonded to 3 H and N, in eV", "methods_and_checks": ["Plane-wave PAW DFT in VASP 6.6.1, as the difference of total energies with and without a core hole, corrected on a surface for the hole's periodic images. Each functional takes the same structure, which r²SCAN+rVV10 in our DFT code relaxed, mostly from a learned potential's proposal. Each element's binding energies are tied to one measured line, so the functionals' agreement on their size shows little, and it's their changes between members that test them. The runs have a frozen core, and on our test molecules r²SCAN's 2p shifts of Al, Si, P and S were on average 6 to 7% larger than all-electron PySCF's, by up to 0.6 eV, and some metals' were off by as large a share or more. A small shift whose initial- and final-state parts nearly cancel can be off by a larger one. A member with unlike atoms of an element gives the sort that its note names. Unless the quantity names an element, that atom can be of another element from one member to the next, as the one that binds comes first. Outside metals each face has its own zero, its vacuum level, so a change of binding energy between faces includes that of their potentials, and spectra wouldn't show it as it stands. Members can differ in their site and coverage, and their own records have the known errors."], "members": [{"member": "hydroxylated monoclinic HfO₂(-111), with 2.3 terminal OH and 2.3 bridging OH per nm²", "note": "1s of C in HfCp(NMe2)3, bonded to 3 H and N; counted from free HfCp(NMe2)3's C bonded to 3 H and N; its own record has a doubt; its sort is unchecked against measurements", "r²SCAN": -0.23, "HSE06": -0.2, "PBEsol": -0.29}, {"member": "hydroxylated monoclinic HfO₂(001), with 7.6 bridging OH per nm²", "note": "1s of C in HfCp(NMe2)3, bonded to 3 H and N; counted from free HfCp(NMe2)3's C bonded to 3 H and N; its own record has a doubt; its sort is unchecked against measurements", "r²SCAN": -0.55, "HSE06": -0.55, "PBEsol": -0.53}, {"member": "amorphous HfO₂ with 6.7 OH per nm²", "note": "1s of C in HfCp(NMe2)3, bonded to 3 H and N; counted from free HfCp(NMe2)3's C bonded to 3 H and N; its sort is unchecked against measurements", "r²SCAN": -0.57, "HSE06": -0.53, "PBEsol": -0.59}], "agreement": {"margin": 0.1, "all methods": {"on_each_member's_sign": {"agree": 3, "disagree": 0}, "on_each_pair's_order": {"agree": 2, "disagree": 0, "too_close_to_tell": 1}}, "HSE06 against r²SCAN": {"on_each_member's_sign": {"agree": 3, "disagree": 0}, "on_each_pair's_order": {"agree": 2, "disagree": 0, "too_close_to_tell": 1}, "mean_difference": 0.0233, "mean_absolute_difference_as_percent_of_the_mean_size": 5.2, "mean_absolute_difference_in_changes_between_members_as_percent_of_their_mean_size": 11.8}, "PBEsol against r²SCAN": {"on_each_member's_sign": {"agree": 3, "disagree": 0}, "on_each_pair's_order": {"agree": 2, "disagree": 0, "too_close_to_tell": 1}, "mean_difference": -0.02, "mean_absolute_difference_as_percent_of_the_mean_size": 7.4, "mean_absolute_difference_in_changes_between_members_as_percent_of_their_mean_size": 23.5}}}, {"quantity": "shift from free HfCp(NMe2)3's C bonded to H, 2 C and Hf, in eV", "methods_and_checks": ["Plane-wave PAW DFT in VASP 6.6.1, as the difference of total energies with and without a core hole, corrected on a surface for the hole's periodic images. Each functional takes the same structure, which r²SCAN+rVV10 in our DFT code relaxed, mostly from a learned potential's proposal. Each element's binding energies are tied to one measured line, so the functionals' agreement on their size shows little, and it's their changes between members that test them. The runs have a frozen core, and on our test molecules r²SCAN's 2p shifts of Al, Si, P and S were on average 6 to 7% larger than all-electron PySCF's, by up to 0.6 eV, and some metals' were off by as large a share or more. A small shift whose initial- and final-state parts nearly cancel can be off by a larger one. A member with unlike atoms of an element gives the sort that its note names. Unless the quantity names an element, that atom can be of another element from one member to the next, as the one that binds comes first. Outside metals each face has its own zero, its vacuum level, so a change of binding energy between faces includes that of their potentials, and spectra wouldn't show it as it stands. Members can differ in their site and coverage, and their own records have the known errors."], "members": [{"member": "hydroxylated monoclinic HfO₂(-111), with 2.3 terminal OH and 2.3 bridging OH per nm²", "note": "1s of C in HfCp(NMe2)3, bonded to H, 2 C and Hf; counted from free HfCp(NMe2)3's C bonded to H, 2 C and Hf; its own record has a doubt; its sort is unchecked against measurements", "r²SCAN": 0.04, "HSE06": 0.04, "PBEsol": 0.01}, {"member": "hydroxylated monoclinic HfO₂(001), with 7.6 bridging OH per nm²", "note": "1s of C in HfCp(NMe2)3, bonded to H, 2 C and Hf, and to Hf of the surface; counted from free HfCp(NMe2)3's C bonded to H, 2 C and Hf; its own record has a doubt; its sort is unchecked against measurements", "r²SCAN": -1.24, "HSE06": -1.26, "PBEsol": -1.21}, {"member": "amorphous HfO₂ with 6.7 OH per nm²", "note": "1s of C in HfCp(NMe2)3, bonded to H, 2 C and Hf; counted from free HfCp(NMe2)3's C bonded to H, 2 C and Hf; its sort is unchecked against measurements", "r²SCAN": -0.67, "HSE06": -0.63, "PBEsol": -0.71}], "agreement": {"margin": 0.1, "all methods": {"on_each_member's_sign": {"agree": 2, "disagree": 0, "too_close_to_tell": 1}, "on_each_pair's_order": {"agree": 3, "disagree": 0}}, "HSE06 against r²SCAN": {"on_each_member's_sign": {"agree": 2, "disagree": 0, "too_close_to_tell": 1}, "on_each_pair's_order": {"agree": 3, "disagree": 0}, "mean_difference": 0.00667, "mean_absolute_difference_as_percent_of_the_mean_size": 3.1, "mean_absolute_difference_in_changes_between_members_as_percent_of_their_mean_size": 4.7}, "PBEsol against r²SCAN": {"on_each_member's_sign": {"agree": 2, "disagree": 0, "too_close_to_tell": 1}, "on_each_pair's_order": {"agree": 3, "disagree": 0}, "mean_difference": -0.0133, "mean_absolute_difference_as_percent_of_the_mean_size": 5.1, "mean_absolute_difference_in_changes_between_members_as_percent_of_their_mean_size": 5.5}}}, {"quantity": "shift from the substrate's own line, of a surface atom that the species has changed, in eV", "methods_and_checks": ["Plane-wave PAW DFT in VASP 6.6.1, as the difference of total energies with and without a core hole, corrected on a surface for the hole's periodic images. Each functional takes the same structure, which r²SCAN+rVV10 in our DFT code relaxed, mostly from a learned potential's proposal. Each element's binding energies are tied to one measured line, so the functionals' agreement on their size shows little, and it's their changes between members that test them. The runs have a frozen core, and on our test molecules r²SCAN's 2p shifts of Al, Si, P and S were on average 6 to 7% larger than all-electron PySCF's, by up to 0.6 eV, and some metals' were off by as large a share or more. A small shift whose initial- and final-state parts nearly cancel can be off by a larger one. A member with unlike atoms of an element gives the sort that its note names. Unless the quantity names an element, that atom can be of another element from one member to the next, as the one that binds comes first. Outside metals each face has its own zero, its vacuum level, so a change of binding energy between faces includes that of their potentials, and spectra wouldn't show it as it stands. Members can differ in their site and coverage, and their own records have the known errors."], "members": [{"member": "hydroxylated monoclinic HfO₂(-111), with 2.3 terminal OH and 2.3 bridging OH per nm²", "note": "4f7/2 of surface Hf bonded to 6 O, and to N of the species; its own record has a doubt; its sort is unchecked against measurements", "HSE06": 0.15, "PBEsol": 0.1}, {"member": "hydroxylated monoclinic HfO₂(001), with 7.6 bridging OH per nm²", "note": "4f7/2 of surface Hf bonded to 6 O, and to N of the species; its own record has a doubt; its sort is unchecked against measurements", "r²SCAN": 0.04, "HSE06": 0.07, "PBEsol": 0.02}, {"member": "amorphous HfO₂ with 6.7 OH per nm²", "note": "4f7/2 of surface Hf bonded to 6 O, and to N of the species; its sort is unchecked against measurements", "r²SCAN": 0.5, "HSE06": 0.57, "PBEsol": 0.43}]}]}